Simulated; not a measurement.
{"formula": "FeGa2S4", "space_group": "P-3m1", "property": "lattice thermal conductivity", "of": {"temperature_K": 300}, "method": {"name": "harmonic phonons by finite displacements in r²SCAN+rVV10", "program": "The DFT code for the forces and phonopy 4.13 for the interpolation, with our own scripts for the force constants and sums"}, "notes": ["The modes are counted in a larger cell than the crystal's primitive one, and each wave holds several of the crystal's own. So Γ, the zone's boundary and a wave that doubles the cell are here the larger cell's, and no frequency counts as the crystal's value at one of those.", "Wavevectors q are in the reciprocal axes of the conventional cell.", "The remaining notes are on the crystal's structure and ground state.", "A real form can lie above another if it is made at high pressure or temperature. DFT can also misrank two forms, as r²SCAN puts rutile above anatase, and hcp Co above bcc.", "Without a U, the gap in r²SCAN+rVV10 of a compound with moments on an open d shell can be several times too narrow.", "r²SCAN+rVV10 can choose the wrong magnetic order, or give one to a crystal that really has none."], "caution": "Some of these results are doubtful; see the notes after them.", "values": {"conductivity_W_per_m_K": null}, "structure": {"cell": {"a": 3.638, "c": 12.181}, "sites": [["Fe", "1a", 0, 0, 0], ["Ga", "2d", "1/3", "2/3", 0.2864], ["S", "2d", "1/3", "2/3", 0.1059], ["S", "2d", "1/3", "2/3", 0.6305]], "relaxed_in": "r²SCAN+rVV10", "starting_structure": "a measured one from the Crystallography Open Database"}, "ground_state": {"method": "r²SCAN+rVV10", "program": "dft", "energy_above_hull_meV_per_atom": 27, "magnetic_order": "antiferromagnetic"}, "notes_on_the_results": {"notes": ["No conductivity was calculated, since the Boltzmann equation needs every phonon to be real.", "Harmonic force constants are symmetric, but those from this crystal's frozen waves depart from that by up to 2 eV/Å², where under 0.01 is usual. So the waves' forces are unsound, perhaps because the electrons didn't keep one state as the atoms moved, and they don't show whether the crystal would distort. None of the spectrum's numbers counts as a value.", "There are imaginary modes at 8 of the 8 wavevectors that were calculated. The lowest calculated mode is 522i cm⁻¹ at q = (1/4, 0, 0). It has 95% of its kinetic energy on S, and moves the atoms mostly perpendicular to c. S moves furthest.", "In a magnet with a gap, an imaginary mode of over half the spectrum's highest frequency may mean that the electrons' calculated state is itself unstable, or nearly so, to another order of charges or orbitals. Its size may then be far off, and it needn't show that the real crystal distorts.", "The remaining notes are on the crystal's structure and ground state.", "The crystal lies 27 meV per atom above another structure of this formula, one from our own calculations in space group P-42m.", "In its magnetic order, a distortion shifts atoms by up to 0.07 Å, which is averaged out in the structure that is given."], "on_the_method": {"known_error": "This calculation's forces are unsound, so the errors that the method had in our tests don't apply to it."}}, "run_times": {"this_property": ["r²SCAN+rVV10 single point, 117 runs (spin-polarised): from 72 s (28 atoms, 96 k-points) to 24 min (56 atoms, 48 k-points) on 16 vCPUs (AMD EPYC), summing to 19 h.", "PBEsol+U single point, 4 runs (28 atoms, 20 k-points, spin-polarised): 43 to 51 s each on 4 vCPUs (AMD EPYC), summing to 3.1 min.", "PBEsol+U single point (28 atoms, 96 k-points, spin-polarised): 57 s on 16 vCPUs (AMD EPYC).", "PBEsol+U search for the lowest filling of the orbitals, 2 runs (28 atoms, 4 k-points, spin-polarised, light settings): 3.9 to 4.0 min each on 4 vCPUs (AMD EPYC).", "PBEsol+U relaxation, 4 runs (28 atoms, spin-polarised): from 21 s (36 k-points, 2 steps) to 77 s (32 k-points, 7 steps) on 16 vCPUs (AMD EPYC), summing to 3.1 min.", "PBEsol+U single point with band energies, 2 runs (28 atoms, 84 k-points, spin-polarised): 47 s (bands at 20 k-points) and 97 s (bands at 91 k-points) on 16 vCPUs (AMD EPYC).", "PBEsol+U DFPT permittivity and Born charges with their ground state (28 atoms, 84 k-points, 224-point k-mesh for the field's response in a reduced basis, spin-polarised): 15 min on 32 vCPUs (AMD EPYC).", "phonopy, phonon spectrum and thermal properties from given force constants (14 atoms): 7 s on 4 vCPUs (Intel Xeon).", "phonopy, phonon density of states from given force constants (14 atoms): 3 s on 4 vCPUs (Intel Xeon).", "Together these used 315 vCPU-hours."]}}